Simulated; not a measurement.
{"formula": "CaPd2Al4", "space_group": "P4_2/mnm", "property": "relaxed structure and formation energy", "method": {"name": "r²SCAN", "program": "dft", "known_error": "On alloys and other crystals with few anions or none in our tests, it missed measured formation enthalpies by 0.05 eV per atom and volumes by 1.5% on average. Its competing phases and elements may have used any of our builds. Put on one zero, their energies agreed within 0.13 meV per atom in nine of ten, but about one magnetic run in fifty ended in another state."}, "notes": ["A learned potential took the relaxation's first steps, and DFT finished it. No distortion of lower symmetry was looked for, except any that an order of spins or orbitals brings, so the crystal may be unstable against one.", "The hull is built from a list of measured and predicted phases of these elements, in the same method. Most of those were relaxed by a learned potential and then loosely by DFT, which in a few left the potential's cell as it was.", "In our tests the cohesive energies of 22 transition metals missed by 0.4 eV per atom on average, and a compound carries its elements' errors in proportion.", "The states at the Fermi level are averaged over about 0.1 eV.", "The formation energy is relative to fcc Ca, fcc Pd (ferromagnetic in r²SCAN, unlike the real metal; the moments lower that metal by about 10 meV per Pd atom) and fcc Al.", "Our list of phases has no other structure of this formula, so none was compared."], "structure": {"cell": {"a": 7.703, "c": 4.157}, "sites": [["Ca", "2a", 0, 0, 0], ["Pd", "4f", 0.2767, 0.2767, 0], ["Al", "8i", 0.1602, 0.5859, 0]], "relaxed_in": "r²SCAN", "before_relaxation": {"source": "a calculated one from the Alexandria database", "space_group": "P4_2/mnm", "cell": {"a": 7.729, "c": 4.21}, "sites": [["Ca", "2a", 0, 0, 0], ["Pd", "4f", 0.2755, 0.2755, 0], ["Al", "8i", 0.1615, 0.5862, 0]]}}, "values": {"formation_energy_eV_per_atom": -0.675, "energy_above_hull_meV_per_atom": 68, "cohesive_energy_eV_per_atom": 4.2, "band_gap_eV": 0.0, "states_at_fermi_level_per_eV_per_atom": 0.44, "unenhanced_sommerfeld_coefficient_mJ_per_K2_per_mol_of_atoms": 1.03, "density_g_per_cm3": 4.86, "volume_Å3_per_atom": 17.62, "magnetic_order": "none", "dimensions_of_bonding": 3, "is_polar": false, "nearest_neighbours_Å": {"Pd–Al": 2.55, "Ca–Pd": 3.01}, "neighbours": {"Ca": "6 Pd (2 at 3.01 and 4 at 3.20 Å) and 12 Al (8 at 3.41 and 4 at 3.42 Å)", "Pd": "6 Al (2 at 2.55 and 4 at 2.59 Å) and 3 Ca (1 at 3.01 and 2 at 3.20 Å)", "Al": "3 Pd (1 at 2.55 and 2 at 2.59 Å), 6 Al (1 at 2.77, 1 at 2.80 and 4 at 2.87 Å) and 3 Ca (2 at 3.41 and 1 at 3.42 Å)"}, "lowest_mixture_of_other_formulas": [{"formula": "Ca2Pd3Al9", "space_group": "Cmcm", "share_of_atoms": 0.5, "formation_energy_eV_per_atom": -0.659, "structure_is_by_analogy": true}, {"formula": "CaPd2Al3", "space_group": "P6/mmm", "share_of_atoms": 0.429, "formation_energy_eV_per_atom": -0.808}, {"formula": "PdAl", "space_group": "P2_13", "share_of_atoms": 0.071, "formation_energy_eV_per_atom": -0.926, "structure_is_from": "the Materials Project"}], "energy_above_that_mixture_meV_per_atom": 68}, "notes_on_the_results": {"notes": ["No moments survive from a start with parallel spins."]}, "run_times": {"relaxation_and_ground_state": ["The learned potential PET-MAD, first guess at the structure, which DFT may not use (14 atoms): 19 s on 4 vCPUs (AMD EPYC).", "r²SCAN single point, 4 runs (14 atoms): from 8 s (160 k-points, light settings) to 21 s (160 k-points, spin-polarised, light settings) on 4 vCPUs (AMD EPYC), summing to 61 s.", "r²SCAN relaxation (14 atoms, 160 k-points, 4 steps): 8 s on 16 vCPUs (AMD EPYC).", "r²SCAN single point with band energies (14 atoms, 180 k-points, bands at 109 k-points): 9 s on 16 vCPUs (AMD EPYC).", "Together these used 9.9 vCPU-minutes."]}}